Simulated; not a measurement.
{"material": "Au(111) on MoO₂(−101) (tugarinovite structure)", "family": "metal films on metallic oxides", "design": {"metal": "Au(111)", "substrate": "MoO2(-101)"}, "interface": "Au(111) on MoO₂(−101) (tugarinovite structure)", "metal_structure": "fcc", "model": "A clean film on a clean face, at 0 K. It is strained to a common cell with at least six of its atoms to a layer, and never to a smaller one or a multiple of that, even where the two lattices match, so it usually meets the face at many different sites. The work of adhesion is the work to part them, or twice the metal's surface energy if that is less. The contact angle follows from it by the Young–Dupré equation.", "method": "r²SCAN+rVV10 with PAW at 450 eV, in the DFT code. The learned potential PET-MAD searched for the face's reconstruction and the film's placing, and DFT relaxed the lowest that it found, with the ceramic's lower half held and the film's outer layers rigid. There is no dipole correction. Each material's crystal and surface energy, and an insulator's band edges, were calculated once beforehand, and aren't among this design's timed runs.", "check_against_measurements": {"summary": "No measurement of wetting was found for these crystals, so the values are unchecked. On insulating oxides and halides, the same method's changes were 0.73 J/m² off, against 0.84 for predicting none.", "properties": {}}, "known_limit": "There is no Hubbard U, and no spin unless the metal is a magnet, so the oxide's metal ions at the cut face may be poorly described.", "work_of_adhesion_J_per_m2": 0.46, "work_to_part_J_per_m2": 0.46, "work_to_part_before_sides_relax_J_per_m2": 0.48, "work_to_part_by_PET_MAD_J_per_m2": 0.0, "given_back_as_sides_relax_J_per_m2": {"film": 0.01, "ceramic": 0.01}, "contact_angle_degrees": 128, "metal_surface_energy_J_per_m2": 1.22, "ceramic_surface_energy_mean_of_both_faces_J_per_m2": 2.04, "first_layer_above_highest_ceramic_atom_angstrom": 2.42, "first_layer_to_nearest_ceramic_atom": {"Au–O": {"least_angstrom": 2.48, "mean_angstrom": 2.96, "film_atoms": 15, "film_atoms_near_the_least": 7, "near_means_within_angstrom": 0.35}, "Au–Mo": {"least_angstrom": 3.87, "mean_angstrom": 4.15, "film_atoms": 15, "film_atoms_near_the_least": 9, "near_means_within_angstrom": 0.35}}, "in_the_top_angstrom_of_a_cell_of_the_bare_face": "2 O", "area_angstrom2": 108.2, "film_principal_strains": [0.0366, -0.0442], "angle_as_laid_between_film_shortest_in_plane_bond_and_face_shortest_repeat_degrees": 7.2, "k_mesh": [4, 2, 1], "crystals": ["MoO₂ is indexed in P21/c, with a = 5.522 Å, b = 4.864 Å, c = 5.625 Å, β = 120.2°, as DFT relaxed it. It started from the Materials Project's entry mp-559140, which PET-MAD relaxed first."], "structure_relaxed_by_PET_MAD": {"cell_angstrom": [[-5.561, 4.864, 0.0], [-11.121, -9.727, 0.0], [0.0, 0.0, 31.339]], "elements": ["O", "O", "O", "O", "O", "O", "O", "O", "Mo", "Mo", "Mo", "Mo", "Mo", "Mo", "Mo", "Mo", "O", "O", "O", "O", "O", "O", "O", "O", "O", "O", "O", "O", "O", "O", "O", "O", "Mo", "Mo", "Mo", "Mo", "Mo", "Mo", "Mo", "Mo", "O", "O", "O", "O", "O", "O", "O", "O", "O", "O", "O", "O", "O", "O", "O", "O", "Mo", "Mo", "Mo", "Mo", "Mo", "Mo", "Mo", "Mo", "O", "O", "O", "O", "O", "O", "O", "O", "O", "O", "O", "O", "O", "O", "O", "O", "Mo", "Mo", "Mo", "Mo", "Mo", "Mo", "Mo", "Mo", "O", "O", "O", "O", "O", "O", "O", "O", "Au", "Au", "Au", "Au", "Au", "Au", "Au", "Au", "Au", "Au", "Au", "Au", "Au", "Au", "Au", "Au", "Au", "Au", "Au", "Au", "Au", "Au", "Au", "Au", "Au", "Au", "Au", "Au", "Au", "Au", "Au", "Au", "Au", "Au", "Au", "Au", "Au", "Au", "Au", "Au", "Au", "Au", "Au", "Au", "Au", "Au", "Au", "Au", "Au", "Au", "Au", "Au", "Au", "Au", "Au", "Au", "Au", "Au", "Au", "Au"], "positions_angstrom": [[-7.016, 0.187, 5.5], [-7.016, -4.677, 5.5], [-12.577, -4.677, 5.5], [-1.455, 0.187, 5.5], [-9.915, -0.804, 5.898], [-9.915, -5.668, 5.898], [-15.475, -5.668, 5.898], [-4.354, -0.804, 5.898], [-8.405, -4.885, 6.731], [-13.966, -4.885, 6.731], [-2.845, -0.021, 6.731], [-8.405, -0.021, 6.731], [-5.792, -0.09, 6.943], [-5.792, -4.954, 6.943], [-11.353, -4.954, 6.943], [-0.232, -0.09, 6.943], [-9.891, -3.832, 7.688], [-15.452, -3.832, 7.688], [-4.331, 1.032, 7.688], [-9.891, 1.032, 7.688], [-7.152, -3.801, 7.896], [-12.713, -3.801, 7.896], [-1.591, 1.063, 7.896], [-7.152, 1.063, 7.896], [-8.482, -1.346, 8.111], [-8.482, -6.21, 8.111], [-14.042, -6.21, 8.111], [-2.921, -1.346, 8.111], [-5.812, -1.479, 8.22], [-11.373, -1.479, 8.22], [-11.373, -6.343, 8.22], [-5.812, 3.385, 8.22], [-9.785, -2.431, 9.199], [-9.785, -7.294, 9.199], [-4.225, 2.433, 9.199], [-4.225, -2.431, 9.199], [-7.316, -2.411, 9.308], [-12.876, -2.411, 9.308], [-12.876, -7.274, 9.308], [-7.316, 2.453, 9.308], [-5.739, -3.384, 10.226], [-11.3, -3.384, 10.226], [-11.3, -8.248, 10.226], [-5.739, 1.479, 10.226], [-8.6, -3.485, 10.389], [-14.161, -3.485, 10.389], [-3.039, 1.378, 10.389], [-8.6, 1.378, 10.389], [-9.937, -1.054, 10.517], [-9.937, -5.917, 10.517], [-4.377, 3.81, 10.517], [-4.377, -1.054, 10.517], [-7.222, -0.964, 10.705], [-7.223, -5.827, 10.706], [-12.784, -5.828, 10.708], [-1.661, -0.964, 10.706], [-5.667, -4.83, 11.592], [-11.228, -4.828, 11.593], [-0.107, 0.037, 11.591], [-5.667, 0.035, 11.589], [-8.74, -0.02, 11.708], [-8.741, -4.881, 11.709], [-14.302, -4.882, 11.708], [-3.179, -0.018, 11.706], [-7.155, -3.878, 12.711], [-12.718, -3.878, 12.71], [-1.598, 0.987, 12.711], [-7.159, 0.986, 12.712], [-10.029, -3.805, 12.836], [-10.03, -8.667, 12.835], [-4.468, 1.058, 12.834], [-4.465, -3.81, 12.839], [-5.807, -1.319, 13.074], [-11.369, -1.32, 13.075], [-11.372, -6.183, 13.08], [-5.81, 3.548, 13.086], [-8.628, -1.377, 13.211], [-8.632, -6.239, 13.211], [-14.192, -6.238, 13.216], [-3.069, -1.377, 13.204], [-7.135, -2.506, 13.988], [-12.7, -2.506, 13.984], [-12.702, -7.372, 13.991], [-7.139, 2.356, 13.987], [-10.113, -2.458, 14.117], [-10.116, -7.323, 14.114], [-4.554, 2.4, 14.112], [-4.548, -2.458, 14.107], [-8.585, -2.98, 15.179], [-14.148, -2.975, 15.178], [-3.031, 1.883, 15.184], [-8.587, 1.915, 15.195], [-5.892, -2.503, 15.455], [-11.464, -2.503, 15.457], [-11.461, -7.374, 15.459], [-5.896, 2.336, 15.458], [-14.693, -4.872, 18.566], [-17.659, -0.982, 18.581], [-15.064, -1.953, 18.574], [-16.919, -6.814, 18.56], [-19.883, -2.93, 18.548], [-17.289, -3.903, 18.561], [-19.147, -8.766, 18.554], [-22.112, -4.874, 18.577], [-19.517, -5.843, 18.573], [-21.372, -10.707, 18.576], [-24.34, -6.816, 18.576], [-21.744, -7.796, 18.573], [-23.591, -12.659, 18.565], [-26.558, -8.769, 18.577], [-23.966, -9.737, 18.571], [-15.672, -3.528, 21.038], [-13.076, -4.499, 21.04], [-16.04, -0.61, 21.045], [-17.893, -5.472, 21.036], [-15.299, -6.446, 21.03], [-18.268, -2.556, 21.034], [-20.12, -7.416, 21.034], [-17.525, -8.385, 21.032], [-20.489, -4.494, 21.038], [-22.343, -9.361, 21.041], [-19.746, -10.331, 21.041], [-22.713, -6.442, 21.042], [-24.566, -11.309, 21.04], [-21.972, -12.28, 21.039], [-24.938, -8.388, 21.042], [-16.649, -2.199, 23.472], [-14.054, -3.172, 23.472], [-11.459, -4.144, 23.472], [-18.873, -4.144, 23.472], [-16.278, -5.117, 23.472], [-13.683, -6.09, 23.472], [-21.098, -6.09, 23.472], [-18.503, -7.063, 23.472], [-15.908, -8.036, 23.472], [-23.322, -8.036, 23.472], [-20.727, -9.008, 23.472], [-18.132, -9.981, 23.472], [-25.546, -9.981, 23.472], [-22.951, -10.954, 23.472], [-20.356, -11.926, 23.472], [-14.672, -4.793, 25.839], [-17.638, -0.902, 25.839], [-15.043, -1.875, 25.839], [-16.896, -6.738, 25.839], [-19.862, -2.848, 25.839], [-17.267, -3.82, 25.839], [-19.121, -8.684, 25.839], [-22.086, -4.793, 25.839], [-19.491, -5.766, 25.839], [-21.345, -10.629, 25.839], [-24.31, -6.738, 25.839], [-21.716, -7.711, 25.839], [-23.569, -12.575, 25.839], [-26.535, -8.684, 25.839], [-23.94, -9.657, 25.839]]}, "structure_relaxed_by_DFT": {"cell_angstrom": [[-5.561, 4.864, 0.0], [-11.121, -9.727, 0.0], [0.0, 0.0, 31.339]], "elements": ["O", "O", "O", "O", "O", "O", "O", "O", "Mo", "Mo", "Mo", "Mo", "Mo", "Mo", "Mo", "Mo", "O", "O", "O", "O", "O", "O", "O", "O", "O", "O", "O", "O", "O", "O", "O", "O", "Mo", "Mo", "Mo", "Mo", "Mo", "Mo", "Mo", "Mo", "O", "O", "O", "O", "O", "O", "O", "O", "O", "O", "O", "O", "O", "O", "O", "O", "Mo", "Mo", "Mo", "Mo", "Mo", "Mo", "Mo", "Mo", "O", "O", "O", "O", "O", "O", "O", "O", "O", "O", "O", "O", "O", "O", "O", "O", "Mo", "Mo", "Mo", "Mo", "Mo", "Mo", "Mo", "Mo", "O", "O", "O", "O", "O", "O", "O", "O", "Au", "Au", "Au", "Au", "Au", "Au", "Au", "Au", "Au", "Au", "Au", "Au", "Au", "Au", "Au", "Au", "Au", "Au", "Au", "Au", "Au", "Au", "Au", "Au", "Au", "Au", "Au", "Au", "Au", "Au", "Au", "Au", "Au", "Au", "Au", "Au", "Au", "Au", "Au", "Au", "Au", "Au", "Au", "Au", "Au", "Au", "Au", "Au", "Au", "Au", "Au", "Au", "Au", "Au", "Au", "Au", "Au", "Au", "Au", "Au"], "positions_angstrom": [[-7.016, 0.187, 5.5], [-7.016, -4.677, 5.5], [-12.577, -4.677, 5.5], [-1.455, 0.187, 5.5], [-9.915, -0.804, 5.898], [-9.915, -5.668, 5.898], [-15.475, -5.668, 5.898], [-4.354, -0.804, 5.898], [-8.405, -4.885, 6.731], [-13.966, -4.885, 6.731], [-2.845, -0.021, 6.731], [-8.405, -0.021, 6.731], [-5.792, -0.09, 6.943], [-5.792, -4.954, 6.943], [-11.353, -4.954, 6.943], [-0.232, -0.09, 6.943], [-9.891, -3.832, 7.688], [-15.452, -3.832, 7.688], [-4.331, 1.032, 7.688], [-9.891, 1.032, 7.688], [-7.152, -3.801, 7.896], [-12.713, -3.801, 7.896], [-1.591, 1.063, 7.896], [-7.152, 1.063, 7.896], [-8.482, -1.346, 8.111], [-8.482, -6.21, 8.111], [-14.042, -6.21, 8.111], [-2.921, -1.346, 8.111], [-5.812, -1.479, 8.22], [-11.373, -1.479, 8.22], [-11.373, -6.343, 8.22], [-5.812, 3.385, 8.22], [-9.785, -2.431, 9.199], [-9.785, -7.294, 9.199], [-4.225, 2.433, 9.199], [-4.225, -2.431, 9.199], [-7.316, -2.411, 9.308], [-12.876, -2.411, 9.308], [-12.876, -7.274, 9.308], [-7.316, 2.453, 9.308], [-5.739, -3.384, 10.226], [-11.3, -3.384, 10.226], [-11.3, -8.248, 10.226], [-5.739, 1.479, 10.226], [-8.6, -3.485, 10.389], [-14.161, -3.485, 10.389], [-3.039, 1.378, 10.389], [-8.6, 1.378, 10.389], [-9.937, -1.054, 10.517], [-9.937, -5.917, 10.517], [-4.377, 3.81, 10.517], [-4.377, -1.054, 10.517], [-7.212, -0.984, 10.727], [-7.225, -5.84, 10.723], [-12.772, -5.842, 10.742], [-1.651, -0.974, 10.711], [-5.649, -4.85, 11.614], [-11.227, -4.815, 11.611], [-0.091, 0.028, 11.601], [-5.655, 0.023, 11.607], [-8.739, -0.026, 11.716], [-8.758, -4.836, 11.69], [-14.308, -4.862, 11.699], [-3.184, 0.004, 11.675], [-7.14, -3.846, 12.635], [-12.768, -3.868, 12.721], [-1.628, 0.998, 12.705], [-7.186, 0.97, 12.737], [-10.053, -3.711, 12.76], [-10.009, -8.627, 12.815], [-4.444, 1.095, 12.816], [-4.433, -3.807, 12.843], [-5.755, -1.309, 13.116], [-11.394, -1.295, 13.141], [-11.37, -6.128, 13.23], [-5.814, 3.582, 13.189], [-8.608, -1.365, 13.315], [-8.635, -6.131, 13.212], [-14.182, -6.137, 13.283], [-3.041, -1.299, 13.196], [-7.113, -2.543, 13.982], [-12.807, -2.442, 13.958], [-12.756, -7.361, 13.964], [-7.211, 2.389, 13.97], [-10.103, -2.485, 14.194], [-10.007, -7.293, 14.073], [-4.452, 2.425, 14.074], [-4.413, -2.418, 14.064], [-8.582, -3.311, 14.978], [-14.151, -2.64, 15.363], [-3.008, 2.084, 15.334], [-8.537, 2.209, 15.374], [-5.883, -2.562, 15.386], [-11.481, -2.445, 15.419], [-11.448, -7.618, 15.357], [-5.851, 2.267, 15.38], [-14.614, -4.914, 17.829], [-17.575, -0.98, 17.836], [-14.985, -1.968, 17.868], [-16.873, -6.85, 17.833], [-19.805, -2.97, 17.808], [-17.198, -3.942, 17.802], [-19.105, -8.816, 17.816], [-22.066, -4.916, 17.841], [-19.473, -5.86, 17.837], [-21.306, -10.714, 17.815], [-24.311, -6.834, 17.852], [-21.715, -7.834, 17.892], [-23.517, -12.71, 17.898], [-26.475, -8.811, 17.853], [-23.894, -9.768, 17.853], [-15.632, -3.536, 20.229], [-13.038, -4.516, 20.25], [-15.995, -0.621, 20.246], [-17.843, -5.472, 20.209], [-15.256, -6.464, 20.21], [-18.223, -2.563, 20.21], [-20.073, -7.408, 20.229], [-17.487, -8.384, 20.223], [-20.441, -4.484, 20.22], [-22.299, -9.37, 20.249], [-19.701, -10.324, 20.243], [-22.669, -6.439, 20.25], [-24.515, -11.319, 20.248], [-21.912, -12.277, 20.24], [-24.888, -8.386, 20.248], [-16.616, -2.157, 22.601], [-14.021, -3.13, 22.601], [-11.426, -4.103, 22.601], [-18.84, -4.103, 22.601], [-16.245, -5.076, 22.601], [-13.65, -6.048, 22.601], [-21.065, -6.048, 22.601], [-18.47, -7.021, 22.601], [-15.875, -7.994, 22.601], [-23.289, -7.994, 22.601], [-20.694, -8.966, 22.601], [-18.099, -9.939, 22.601], [-25.513, -9.939, 22.601], [-22.918, -10.912, 22.601], [-20.323, -11.885, 22.601], [-14.639, -4.751, 24.968], [-17.605, -0.86, 24.968], [-15.01, -1.833, 24.968], [-16.863, -6.697, 24.968], [-19.829, -2.806, 24.968], [-17.234, -3.778, 24.968], [-19.088, -8.642, 24.968], [-22.053, -4.751, 24.968], [-19.458, -5.724, 24.968], [-21.312, -10.588, 24.968], [-24.277, -6.697, 24.968], [-21.682, -7.669, 24.968], [-23.536, -12.533, 24.968], [-26.502, -8.642, 24.968], [-23.907, -9.615, 24.968]]}, "run_times": ["search of a film's placings with PET-MAD (156 atoms): 122 s on 16 vCPUs (AMD EPYC).", "r²SCAN+rVV10 relaxation of a slab, 5 runs (60 to 156 atoms): 61 to 2,000 s each on 16 vCPUs (AMD EPYC)."]}